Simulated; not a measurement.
{"formula": "Zr2Pd2Al", "space_group": "C2/c", "property": "orbital make-up of the electronic states", "method": {"name": "r²SCAN, with Löwdin's projections of the states", "program": "our DFT code", "known_error": "In our tests on 61 crystals, our DFT code and VASP agreed within 0.05 eV on a centre and 1 point on a share nine times in ten, but another choice of orbitals often changes a share by 10 to 60% of itself, and typically moves a centre by 0.1 eV, or by 0.3 for an early metal's d and 0.7 for a metal's p."}, "notes": ["Our DFT code projects the states on free atoms' orbitals, made orthogonal by Löwdin's method, and our own script averages over energy, so counts and shares are approximate.", "A shell's centre is the mean energy of the middle 80% of its filled states, over all its element's atoms, and its marks are the means around their 10% and 90% points. Its count includes its share of the bonds, so a formally empty shell has one too.", "Energies are from the Fermi level, and states are counted down to −12 eV, or −17 for Zr 4d and Al 3p. A shell may have gaps between its marks, so its centre is a mean and needn't be a level. Weight in a distant band can pull a mark far out, and the centre too.", "Densities of states are of both spins, and are converged to about 5%, except beside narrow peaks and in dips. Those at the Fermi level are averaged over about 0.1 eV, so beside a steep edge they take in its tail.", "The rest of the states lies in shells that aren't named, such as most elements' outer s, or in no orbital, as between the atoms. Most metals' empty p shells aren't projected on, so their neighbours' counts and shares take in part of that weight."], "structure": {"cell": {"a": 9.335, "b": 5.774, "c": 7.047, "beta": 107.85}, "sites": [["Zr", "8f", 0.1624, 0.1138, 0.1519], ["Pd", "8f", 0.1177, 0.3721, 0.4724], ["Al", "4e", 0, 0.7171, 0.25]], "relaxed_in": "r²SCAN", "starting_structure": "a calculated one from the Alexandria database"}, "values": {"filled_shells": {"Zr 4d": {"electrons_per_atom": 2.9, "centre_eV": -1.99, "lower_mark_eV": -4.8, "upper_mark_eV": -0.2}, "Pd 4d": {"electrons_per_atom": 9.2, "centre_eV": -3.89, "lower_mark_eV": -5.1, "upper_mark_eV": -2.5}, "Al 3p": {"electrons_per_atom": 2.5, "centre_eV": -2.59, "lower_mark_eV": -5.2, "upper_mark_eV": -0.4}}, "states_at_the_fermi_level_per_eV_per_atom": 0.78, "mean_states_per_eV_per_atom_in_ranges_from_the_fermi_level": {"−1.5 to 0 eV": 0.7, "−0.3 to 0 eV": 0.81, "0 to 0.3 eV": 0.73, "0 to 1.5 eV": 0.78}, "shares_at_the_fermi_level_percent": {"Zr 4d": 64, "Al 3p": 12, "Pd 4d": 11, "the rest": 13}, "states_at_the_fermi_level_per_eV_per_atom_of_its_element": {"Zr 4d": 1.23, "Pd 4d": 0.22, "Al 3p": 0.46}}, "ground_state": {"method": "r²SCAN", "program": "our DFT code", "energy_above_hull_meV_per_atom": 51, "magnetic_order": "none"}, "notes_on_the_results": {"notes": ["Within 1.5 eV of the Fermi level the density of states, per eV and atom and averaged over about 0.1 eV, is highest (0.99) at +0.70 eV. Within 1.5 eV of the Fermi level it is lowest (0.47) at the lower end of that range."]}, "run_times": {"this_property": ["Our DFT code, r²SCAN single point with density of states (10 atoms, 384 k-points, 1,960-point k-mesh for the density of states): 44 s on 16 vCPUs (AMD EPYC)."]}}